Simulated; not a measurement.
{"formula": "MgCo2F6", "space_group": "R3", "property": "piezoelectric response", "method": {"name": "r²SCAN+U (U = 2.3 eV on Co), from the Berry phases and stresses of strained cells, the Born charges and the vibrations at Γ, at 0 K, with those charges from Berry phases, and with the electronic permittivity in PBEsol+U (U = 3.32 eV on Co), in its magnetic order", "program": "dft", "known_error": "In our tests of r²SCAN on three crystals like wurtzite, d₃₃ was 2 to 20% from the measured one, and a soft crystal's coefficients, or those whose electrons' and atoms' parts largely cancel, can be much further off; none of those tests was on a magnet."}, "notes": ["The coefficients are the independent ones of one domain, in Voigt's notation, with x along a and y in the plane of a and b. e is for a held strain, and d for a free crystal. Both change sign in the inverted crystal.", "The remaining notes are on the crystal's structure and ground state.", "In our tests on five chlorides and bromides, the gap in r²SCAN with a U was up to 1.5 eV too narrow. We have tested no fluoride, whose gap may be several eV too narrow.", "r²SCAN+U can choose the wrong magnetic order, or give one to a crystal that really has none."], "caution": "Some of these results are doubtful; see the notes after them.", "values": {"largest_longitudinal_e_C_per_m2": 0.09, "largest_longitudinal_d_pC_per_N": 1.1, "largest_shear_d_pC_per_N": 2.9, "size_of_hydrostatic_d_pC_per_N": 0.1, "largest_longitudinal_g_mV_m_per_N": 24.9, "largest_thickness_coupling_k2_percent": 0.2, "largest_shear_thickness_coupling_k2_percent": 0.5, "largest_clamped_film_e31f_C_per_m2": 0.16, "largest_harvesting_figure_GPa": 0.56, "e_C_per_m2": {"e11": 0.0, "e14": 0.09, "e15": 0.06, "e22": 0.06, "e31": 0.02, "e33": -0.02}, "d_pC_per_N": {"d11": 0.1, "d14": 2.6, "d15": 1.6, "d22": 0.7, "d31": 0.3, "d33": -0.5}, "elastic_constants_GPa": {"C11": 117, "C12": 52.9, "C13": 48.6, "C33": 99.4, "C44": 34.5, "C14": -4.7, "C15": 2.5}}, "structure": {"cell": {"a": 5.224, "c": 13.947}, "sites": [["Mg", "3a", 0, 0, 0], ["Co", "3a", 0, 0, 0.3029], ["Co", "3a", 0, 0, 0.5052], ["F", "9b", 0.0275, 0.3444, 0.5808], ["F", "9b", 0.0648, 0.7131, 0.0706]], "relaxed_in": "r²SCAN+U (U = 2.3 eV on Co)", "starting_structure": "a calculated one from the Alexandria database"}, "ground_state": {"method": "r²SCAN+U", "program": "dft", "energy_above_hull_meV_per_atom": 90, "magnetic_order": "antiferromagnetic"}, "notes_on_the_results": {"notes": ["Those differ slightly, which adds to the error of any difference between the runs, and can by itself fail a check.", "Perturbation theory here doesn't take r²SCAN with spin, so the electronic permittivity, on which k² and g rest in part, is PBEsol+U's. HSE06 gave no electronic permittivity. In HSE06 this magnet came out with no gap, or almost none. Its states weren't searched in that functional, so that needn't be the lowest. So PBEsol stood in for HSE06, with a U of 3.32 eV on Co. In our tests PBEsol+U's value was 8 to 34% above HSE06's in seven magnets, and 81% in one with a narrow gap, so it doesn't compare well with another crystal's in HSE06.", "The longitudinal e is largest in size along (x, y, z) = (0.00, 0.91, 0.41), at +0.09 C/m². Of that, −0.01 comes from the electrons with the atoms held, and +0.10 from the atoms' shifts, to which the vibration at 459 cm⁻¹ (69% F and 27% Mg, by kinetic energy) gives +0.11.", "A plate's most nearly longitudinal thickness vibration has a coupling k² of up to 0.2%, with the plate's normal along (x, y, z) = (0.03, 0.92, 0.38). Along it, the static permittivity with the cell held is 5.1, and the stiffness against stretching is 122 GPa. A shear thickness vibration's k² is up to 0.5%, with the normal along (x, y, z) = (0.56, 0.81, 0.18). Its motion is along (x, y, z) = (−0.58, 0.25, 0.77), with an e of 0.09 C/m² in size and a stiffness at zero field of 37.8 GPa. The static permittivity along that normal is 4.9.", "In a film that its substrate holds in the plane, the transverse coefficient e₃₁,f, which is the charge on its faces for a stretch in the plane, is up to 0.16 C/m² in size, with the film's normal along (x, y, z) = (−0.09, 0.94, 0.32). With that normal, e₃₁,f is −0.16 C/m² for a stretch along (x, y, z) = (0.74, −0.15, 0.65), against +0.02 for one across that. Of the −0.16, −0.01 comes from the electrons with the atoms held, and −0.15 from the atoms' shifts, to which the vibration at 229 cm⁻¹ (88% F and 10% Co, by kinetic energy) gives −0.10. The harvesting figure e₃₁,f²/ε is up to 0.56 GPa, with the normal along (x, y, z) = (−0.07, 0.95, 0.29), where the film's relative permittivity is 5.0.", "In size, the largest longitudinal d is 1.1 pC/N, along (x, y, z) = (−0.05, 0.92, 0.40). The largest voltage coefficient g of a plate with electrodes on its faces, which is d over the free crystal's permittivity, both along its normal, is 24.9 mV m/N, along (x, y, z) = (−0.05, 0.93, 0.37). The largest shear coefficient of any cut is 2.9 pC/N in size, with the field along (x, y, z) = (0.91, 0.25, 0.32), and the shear in the plane normal to the field. The hydrostatic coefficient, which is the polarisation that an equal pressure on all sides gives, is 0.1 pC/N in size. For a field along the polar axis, in whichever sense gives the larger result, the least of the three principal strain coefficients is −0.3 pC/N. That is no further from zero than its error of 0.8 pC/N, so its sign isn't settled.", "No total e here reaches 0.1 C/m², and two programs' values can differ by 0.02 C/m², so e and the figures that follow from it are rough.", "For comparison, the crystal was relaxed again and calculated wholly in PBEsol, with a U of 3.32 eV on Co. Its volume there is 0.3% larger. Its gap on the k-mesh is then 3.03 eV. That gives a largest longitudinal e of 0.11 C/m² and d of 1.4 pC/N. That relaxation, and any run in PBEsol with phonons or Berry phases, count in this record's times, but not in its values."]}, "run_times": {"this_property": ["r²SCAN+U finite-difference Γ-point phonons with their ground state (18 atoms, 49 k-points, spin-polarised): 12 min on 16 vCPUs (Intel Xeon).", "r²SCAN+U single point with Berry-phase polarisation, 24 runs (18 atoms, 5×5×5 k-mesh, spin-polarised): 17 to 99 s each on 16 vCPUs, summing to 19 min.", "HSE06 single point (18 atoms, 16 k-points, spin-polarised): 4.7 min on 16 vCPUs (Intel Xeon).", "PBEsol+U single point (18 atoms, 49 k-points, spin-polarised): 36 s on 4 vCPUs (Intel Xeon).", "PBEsol+U search for the lowest filling of the orbitals, 3 runs (18 atoms, 16 k-points, spin-polarised, light settings): 7 to 38 s each on 4 vCPUs (Intel Xeon), summing to 53 s.", "PBEsol+U single point, 5 runs (18 atoms, spin-polarised): from 10 s (32 k-points, light settings) to 14 s (49 k-points) on 4 vCPUs (Intel Xeon), summing to 55 s.", "PBEsol+U single point, 2 runs (18 atoms, 196 k-points, spin-polarised): 12 to 13 s each on 16 vCPUs (Intel Xeon).", "PBEsol+U single point with band energies, 4 runs (18 atoms, 196 k-points, spin-polarised): from 13 s (bands at 10 k-points) to 34 s (bands at 47 k-points) on 16 vCPUs (Intel Xeon), summing to 83 s.", "PBEsol+U DFPT permittivity and Born charges with their ground state (18 atoms, 49 k-points, spin-polarised): 5.5 min on 16 vCPUs (Intel Xeon).", "PBEsol+U relaxation (18 atoms, 49 k-points, spin-polarised, 5 steps): 6 s on 16 vCPUs (AMD EPYC).", "PBEsol+U DFPT Γ-point phonons, permittivity and Born charges with their ground state (18 atoms, 49 k-points, spin-polarised): 32 min on 16 vCPUs (Intel Xeon).", "PBEsol+U single point with Berry-phase polarisation (18 atoms, 5×5×5 k-mesh, spin-polarised): 27 s on 4 vCPUs (Intel Xeon).", "PBEsol+U single point with Berry-phase polarisation, 4 runs (18 atoms, 5×5×5 k-mesh, spin-polarised): 10 to 33 s each on 16 vCPUs, summing to 78 s.", "Together these used 21 vCPU-hours."]}}